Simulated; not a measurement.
{"formula": "Cd2ZnTe3", "space_group": "Cc", "property": "electric field gradients and quadrupole couplings", "method": {"name": "r²SCAN+rVV10", "program": "dft", "known_error": "In our tests on 74 crystals, 83 quadrupole couplings of various elements lay typically 10% from the measured ones, and within 25% four times in five, though small ones can be far off."}, "notes": ["The gradients are for atoms at rest. Vzz is the tensor's principal value of largest size. A coupling is the size of eQVzz/h, for the isotope's tabulated quadrupole moment Q (Stone, IAEA, INDC(NDS)-0833, 2021). A site's number counts its element's sites in the structure's order.", "Spin–orbit coupling is left out, which can move the gradients at and beside Te. In our tests it moved some heavy elements' by next to nothing, and Bi's in Bi₂Se₃ by over half.", "The remaining notes are on the crystal's structure and ground state.", "The gap in r²SCAN+rVV10 is typically 20 to 30% too narrow, by our tests.", "With spin–orbit coupling a gap in r²SCAN+rVV10 is usually too narrow, so it needn't be nearer the real one than the gap without."], "caution": "Some of these results are doubtful; see the notes after them.", "structure": {"cell": {"a": 7.791, "b": 13.543, "c": 7.773, "beta": 109.15}, "sites": [["Cd", "4a", 0, 0.0844, 0], ["Cd", "4a", 0.0022, 0.2542, 0.4998], ["Zn", "4a", 0.0006, 0.4204, 0.9989], ["Te", "4a", 0.1165, 0.4253, 0.3602], ["Te", "4a", 0.1207, 0.2601, 0.8826], ["Te", "4a", 0.1424, 0.0843, 0.3833]], "relaxed_in": "r²SCAN+rVV10", "starting_structure": "a calculated one from the Alexandria database"}, "values": {"sites": {"Cd1": {"Vzz_1e21_V_per_m2": 1.66, "asymmetry": 0.12}, "Cd2": {"Vzz_1e21_V_per_m2": -0.65, "asymmetry": 0.64}, "Zn": {"Vzz_1e21_V_per_m2": -0.33, "asymmetry": 0.5, "Vzz_axis": "at 42° to its shortest bond (to Te)", "isotope": "67Zn", "quadrupole_coupling_size_MHz": 0.978, "highest_NQR_line_MHz": 0.281}, "Te1": {"Vzz_1e21_V_per_m2": -1.95, "asymmetry": 1.0}, "Te2": {"Vzz_1e21_V_per_m2": 2.51, "asymmetry": 0.76}, "Te3": {"Vzz_1e21_V_per_m2": -2.75, "asymmetry": 0.72}}}, "ground_state": {"method": "r²SCAN+rVV10", "program": "dft", "energy_above_hull_meV_per_atom": 4, "magnetic_order": "none"}, "notes_on_the_results": {"notes": ["Where the asymmetry is near 1, Vzz's sign and axis say little."]}, "run_times": {"this_property": ["r²SCAN+rVV10 single point with electric field gradients (12 atoms, 108 k-points): 24 s on 16 vCPUs (Intel Xeon)."]}}